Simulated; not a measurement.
{"formula": "Li8As2Se", "space_group": "Immm", "property": "band gap", "method": {"name": "HSE06, without phonons or spin–orbit coupling, but for the values that name the coupling", "program": "dft", "known_error": "In our tests on 150 semiconductors to which it gave 1 to 4 eV, HSE06 missed the measured gap by 0.3 eV on average, and was up to about 1 eV too narrow in ionic ones."}, "notes": ["Coordinates of k are in the reciprocal axes of the conventional cell."], "structure": {"cell": {"a": 4.317, "b": 6.021, "c": 13.064}, "sites": [["Li", "4g", 0, 0.278, 0], ["Li", "4i", 0, 0, 0.1871], ["Li", "8l", 0, 0.2357, 0.3463], ["As", "4j", 0.5, 0, 0.324], ["Se", "2b", 0, 0.5, 0.5]], "relaxed_in": "r²SCAN", "starting_structure": "a calculated one from the Alexandria database"}, "values": {"band_gap_eV": 1.84, "gap_type": "direct", "valence_top_at": "zone-boundary point k = (0, 0, 1)", "conduction_bottom_at": "zone-boundary point k = (0, 0, 1)", "least_direct_gap_eV": 1.84, "band_gap_with_spin_orbit_eV": 1.84}, "ground_state": {"method": "r²SCAN", "program": "dft", "energy_above_hull_meV_per_atom": 38, "band_gap_eV": 1.66, "magnetic_order": "none"}, "notes_on_the_results": {"notes": ["Spin–orbit coupling doesn't change the gap in r²SCAN on this structure, and so is taken not to change HSE06's."]}, "run_times": {"this_property": ["HSE06 single point with band energies (11 atoms, 72 k-points, bands at 1 k-point): 11 s on 16 vCPUs (Intel Xeon).", "r²SCAN+SOC single point with band energies (11 atoms, 72 k-points, with a search for the band edges over many further k-points): 6 s on 16 vCPUs (Intel Xeon).", "Together these used 4.5 vCPU-minutes.", "Of these, the runs added for a study of the band edges with spin–orbit coupling (methods run: r²SCAN+SOC) used 96 vCPU-seconds.", "A calculation may also rest on runs that weren't added for it."]}}